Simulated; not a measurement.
{"formula": "Ba2ZrVS6", "space_group": "Fm-3m", "property": "orbital make-up of the electronic states", "method": {"name": "r²SCAN, with Löwdin's projections of the states", "program": "our DFT code", "known_error": "In our tests on 61 crystals, our DFT code and VASP agreed within 0.05 eV on a centre and 1 point on a share nine times in ten, but another choice of orbitals often changes a share by 10 to 60% of itself, and typically moves a centre by 0.1 eV, or by 0.3 for an early metal's d and 0.7 for a metal's p."}, "notes": ["Our DFT code projects the states on free atoms' orbitals, made orthogonal by Löwdin's method, and our own script averages over energy, so counts and shares are approximate.", "A shell's centre is the mean energy of the middle 80% of its filled states, over all its element's atoms, and its marks are the means around their 10% and 90% points. Its count includes its share of the bonds, so a formally empty shell has one too.", "Energies are from the Fermi level, and states are counted down to −17 eV. A shell may have gaps between its marks, so its centre is a mean and needn't be a level. Weight in a distant band can pull a mark far out, and the centre too.", "Densities of states are of both spins, and are converged to about 5%, except beside narrow peaks and in dips. Those at the Fermi level are averaged over about 0.1 eV, so beside a steep edge they take in its tail.", "The rest of the states lies in shells that aren't named, such as most elements' outer s, or in no orbital, as between the atoms. Most metals' empty p shells aren't projected on, so their neighbours' counts and shares take in part of that weight.", "The empty d shell of Ba is projected on for the shares, and not for the counts.", "The d shell of Ba is wide enough to take in part of the neighbours' states, so its weight at the Fermi level can be too high.", "These states are calculated without spin–orbit coupling, which would split Ba 5p.", "The remaining notes are on the crystal's structure and ground state.", "Without a U, r²SCAN can turn an insulating sulfide or selenide with moments into a metal, as r²SCAN did GaV₄S₈ in our tests, though most such metals had no gap in HSE06 either.", "r²SCAN can give a metal moments that are too large, or that the real one lacks, and can choose the wrong order."], "caution": "The crystal's structure or ground state is in some doubt; see the notes after the results.", "structure": {"cell": {"a": 9.768}, "sites": [["Ba", "8c", 0.25, 0.25, 0.25], ["Zr", "4a", 0, 0, 0], ["V", "4b", 0.5, 0.5, 0.5], ["S", "24e", 0.2573, 0, 0]], "relaxed_in": "r²SCAN", "starting_structure": "a calculated one from the Alexandria database"}, "values": {"filled_shells": {"Ba 5p": {"electrons_per_atom": 6.0, "centre_eV": -12.64, "lower_mark_eV": -13.3, "upper_mark_eV": -11.9}, "Zr 4d": {"electrons_per_atom": 2.8, "centre_eV": null, "lower_mark_eV": null, "upper_mark_eV": -1.5}, "V 3d": {"electrons_per_atom": 3.6, "centre_eV": -2.79, "lower_mark_eV": null, "upper_mark_eV": -0.3}, "S 3p": {"electrons_per_atom": 4.9, "centre_eV": -2.5, "lower_mark_eV": -4.3, "upper_mark_eV": -0.7}}, "states_at_the_fermi_level_per_eV_per_atom": 0.28, "mean_states_per_eV_per_atom_in_ranges_from_the_fermi_level": {"−1.5 to 0 eV": 0.76, "−0.3 to 0 eV": 0.54, "0 to 0.3 eV": 0.27, "0 to 1.5 eV": 0.26}, "shares_at_the_fermi_level_percent": {"S 3p": 70, "V 3d": 24, "Ba 5d": 3, "Zr 4d": 2, "the rest": 1}, "states_at_the_fermi_level_per_eV_per_atom_of_its_element": {"Ba 5d": 0.038, "Zr 4d": 0.045, "V 3d": 0.67, "S 3p": 0.32}}, "ground_state": {"method": "r²SCAN", "program": "our DFT code", "energy_above_hull_meV_per_atom": 93, "magnetic_order": "ferromagnetic"}, "notes_on_the_results": {"notes": ["Part of Zr 4d lies far down, among the s bands, which pull its lower mark down to −10.8 eV, and can pull its centre too, which comes out at −3.86 eV, so neither is given as a value.", "Part of V 3d lies far down, among the s bands, which pull its lower mark down to −5.9 eV, so that isn't given as a value.", "Within 1.5 eV of the Fermi level the density of states, per eV and atom and averaged over about 0.1 eV, is highest (1.18) at −1.05 eV. It stays above half of that from −1.73 to −0.73 eV, which reaches beyond those 1.5 eV. Within 1.5 eV of the Fermi level it is lowest (0.11) at +0.80 eV.", "The remaining notes are on the crystal's structure and ground state.", "A distortion to a lower symmetry shifts atoms by up to 0.01 Å, which is averaged out in the structure that is given."]}, "run_times": {"this_property": ["Our DFT code, r²SCAN single point with density of states, 2 runs (10 atoms, 7×7×7 k-mesh, 12×12×12 k-mesh for the density of states, spin-polarised): 1.8 to 1.9 min each on 16 vCPUs (Intel Xeon).", "Of these, the runs added for the analysis of the shells (methods run: r²SCAN) used 30 vCPU-minutes.", "Of these, the runs added for the analysis of the Fermi level (methods run: r²SCAN) used 29 vCPU-minutes.", "A calculation may also rest on runs that weren't added for it."]}}